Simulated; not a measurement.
{"material": "Ga(010) on In₂O₃(110) (bixbyite structure)", "family": "metal films on ceramics with which they would react", "design": {"metal": "Ga(010)", "substrate": "In2O3(110)"}, "interface": "Ga(010) on In₂O₃(110) (bixbyite structure)", "metal_structure": "α-gallium", "model": "A clean film on a clean face, at 0 K. It is strained to a common cell with at least six of its atoms to a layer, and never to a smaller one or a multiple of that, even where the two lattices match, so it usually meets the face at many different sites. The work of adhesion is the work to part them, or twice the metal's surface energy if that is less. The contact angle follows from it by the Young–Dupré equation.", "method": "r²SCAN+rVV10 with PAW at 450 eV, in the DFT code. The learned potential PET-MAD searched for the face's reconstruction and the film's placing, and DFT relaxed the lowest that it found, with the ceramic's lower half held and the film's outer layers rigid. There is no dipole correction. Each material's crystal and surface energy, and an insulator's band edges, were calculated once beforehand, and aren't among this design's timed runs.", "check_against_measurements": {"summary": "This method failed its check. On 45 pairs that would react, changes in the work of adhesion were 1.3 J/m² from those of liquid drops, mostly read at second hand, where 0.45 was allowed and predicting none gives 0.94. Under half of the large changes had the right sign. The drops' works were divided by 0.78, for temperature. A real drop lies on the products of its reaction, while this film lies on the unreacted crystal. The angle was not scored, and the height and any barrier are unchecked.", "properties": {}}, "warnings": ["A barrier below about 1 eV may be no barrier at all, since r²SCAN's Fermi level stops near its own conduction edge, which lies up to 0.8 eV below HSE06's.", "To fit the cell, the film is strained by over 7% in one direction, far more than a thick film would hold. The work to part is that strained film's, while the metal's surface energy, which sets the contact angle and caps the work of adhesion, is the unstrained one."], "caution": "Some of these results are doubtful; see the notes after them.", "work_of_adhesion_J_per_m2": 1.66, "work_to_part_J_per_m2": 1.66, "work_to_part_before_sides_relax_J_per_m2": 2.65, "work_to_part_by_PET_MAD_J_per_m2": 1.48, "contact_angle_degrees": 75, "metal_surface_energy_J_per_m2": 1.32, "ceramic_surface_energy_mean_of_both_faces_J_per_m2": 1.53, "first_layer_above_highest_ceramic_atom_angstrom": 1.7, "first_layer_to_nearest_ceramic_atom": {"Ga–O": {"least_angstrom": 1.89, "mean_angstrom": 2.55}, "Ga–In": {"least_angstrom": 2.59, "mean_angstrom": 2.93}}, "in_the_top_angstrom_of_a_cell_of_the_bare_face": "6 O and 4 In", "area_angstrom2": 145.1, "film_principal_strains": [0.0897, -0.0505], "angle_as_laid_between_film_shortest_in_plane_bond_and_face_shortest_repeat_degrees": 20.7, "k_mesh": [3, 2, 1], "electron_barrier_with_HSE06_edges_eV": -0.36, "ceramic_HSE06_gap_on_its_mesh_eV": 2.65, "barrier_range_over_the_middle_atoms_eV": 0.56, "barrier_definition": "The bulk's HSE06 conduction edge, lined up on the electrostatic potential at the slab's middle atoms, less the slab's r²SCAN+rVV10 Fermi level. The range is the span of those atoms' line-ups. That span is between single sites of a thin, relaxed slab, and isn't the mean's error. In 173 test designs the innermost atoms alone moved the mean by at most about 0.25 eV.", "bulk_HSE06_and_r2SCAN_edges_seconds_on_16_CPUs": 905, "crystals": ["Ga is indexed in Cmce, with a = 4.461 Å, b = 7.564 Å, c = 4.491 Å, as DFT relaxed it."], "structure_relaxed_by_PET_MAD": {"cell_angstrom": [[5.848, 8.27, 0.0], [-11.695, 8.27, 0.0], [0.0, 0.0, 35.15]], "elements": ["O", "O", "O", "O", "In", "In", "O", "O", "In", "In", "In", "In", "O", "O", "In", "In", "O", "O", "O", "O", "In", "In", "O", "O", "O", "O", "O", "O", "In", "In", "In", "In", "O", "O", "O", "O", "O", "O", "In", "In", "O", "O", "O", "O", "In", "In", "O", "O", "In", "In", "In", "In", "O", "O", "In", "In", "O", "O", "O", "O", "In", "In", "O", "O", "O", "O", "O", "O", "In", "In", "In", "In", "O", "O", "O", "O", "O", "O", "In", "In", "O", "O", "O", "O", "In", "In", "O", "O", "In", "In", "In", "In", "O", "O", "In", "In", "O", "O", "O", "O", "In", "In", "O", "O", "O", "O", "O", "O", "In", "In", "In", "In", "O", "O", "O", "O", "O", "O", "In", "In", "O", "O", "O", "O", "In", "In", "O", "O", "In", "In", "In", "In", "O", "O", "In", "In", "O", "O", "O", "O", "In", "In", "O", "O", "O", "O", "O", "O", "In", "In", "In", "In", "O", "O", "O", "O", "O", "O", "In", "In", "Ga", "Ga", "Ga", "Ga", "Ga", "Ga", "Ga", "Ga", "Ga", "Ga", "Ga", "Ga", "Ga", "Ga", "Ga", "Ga", "Ga", "Ga", "Ga", "Ga", "Ga", "Ga", "Ga", "Ga", "Ga", "Ga", "Ga", "Ga", "Ga", "Ga", "Ga", "Ga", "Ga", "Ga", "Ga", "Ga", "Ga", "Ga", "Ga", "Ga", "Ga", "Ga", "Ga", "Ga", "Ga", "Ga", "Ga", "Ga", "Ga", "Ga", "Ga", "Ga", "Ga", "Ga", "Ga", "Ga", "Ga", "Ga", "Ga", "Ga", "Ga", "Ga", "Ga", "Ga", "Ga", "Ga", "Ga", "Ga", "Ga", "Ga", "Ga", "Ga", "Ga", "Ga", "Ga", "Ga", "Ga", "Ga", "Ga", "Ga", "Ga", "Ga", "Ga", "Ga"], "positions_angstrom": [[-5.221, 8.37, 5.5], [3.55, 8.37, 5.5], [-7.953, 10.324, 5.558], [0.818, 10.324, 5.558], [-10.026, 10.097, 5.794], [-1.255, 10.097, 5.794], [-5.594, 14.026, 5.714], [-2.67, 5.756, 5.714], [-7.319, 8.248, 5.914], [1.453, 8.248, 5.914], [-1.456, 4.133, 5.922], [-4.379, 12.403, 5.922], [-0.337, 2.392, 5.707], [-3.261, 10.662, 5.707], [4.131, 6.4, 6.093], [-4.64, 6.4, 6.093], [2.006, 6.178, 6.046], [-6.766, 6.178, 6.046], [-0.716, 8.102, 6.023], [-9.488, 8.102, 6.023], [-4.563, 9.436, 7.237], [-1.639, 1.166, 7.237], [-0.419, 5.175, 7.426], [-3.342, 13.445, 7.426], [1.941, 2.932, 7.524], [-0.983, 11.202, 7.524], [-5.404, 11.446, 7.482], [-2.48, 3.176, 7.482], [-7.52, 11.087, 7.577], [1.252, 11.087, 7.577], [-1.666, 6.943, 7.495], [-4.59, 15.213, 7.495], [-7.813, 13.185, 7.729], [-4.889, 4.915, 7.729], [-6.687, 9.05, 7.808], [2.084, 9.05, 7.808], [5.048, 7.526, 7.733], [-3.724, 7.526, 7.733], [1.675, 5.075, 7.827], [-7.096, 5.075, 7.827], [-9.633, 8.266, 9.02], [-0.861, 8.266, 9.02], [-3.616, 10.112, 9.082], [-0.692, 1.842, 9.082], [-1.258, 3.982, 9.168], [-4.182, 12.252, 9.168], [2.256, 6.555, 9.336], [-6.516, 6.555, 9.336], [1.457, 2.078, 9.428], [-1.467, 10.348, 9.428], [-7.294, 14.472, 9.388], [-4.37, 6.202, 9.388], [-5.154, 14.119, 9.417], [-2.23, 5.849, 9.417], [-7.517, 8.417, 9.639], [1.255, 8.417, 9.639], [-8.092, 10.565, 9.661], [0.68, 10.565, 9.661], [0.834, 4.162, 9.713], [-2.09, 12.432, 9.713], [-1.653, 7.364, 10.9], [-4.577, 15.634, 10.9], [-7.909, 13.163, 11.02], [-4.986, 4.893, 11.02], [-4.985, 11.644, 11.035], [-2.061, 3.374, 11.035], [4.91, 7.481, 11.066], [-3.862, 7.481, 11.066], [-4.188, 9.584, 11.177], [-1.264, 1.314, 11.177], [1.66, 5.449, 11.177], [-7.112, 5.449, 11.177], [-6.275, 9.175, 11.279], [2.497, 9.175, 11.279], [-10.742, 9.514, 11.336], [-1.97, 9.514, 11.336], [0.427, 7.261, 11.34], [-8.344, 7.261, 11.34], [-7.112, 11.231, 11.419], [-4.188, 2.961, 11.419], [0.697, 4.252, 12.667], [-2.235, 12.522, 12.706], [-1.968, 6.249, 12.717], [-4.88, 14.497, 12.74], [-7.101, 14.333, 12.709], [-4.191, 6.074, 12.706], [-8.326, 10.185, 12.957], [0.422, 10.179, 12.94], [-1.455, 4.144, 12.941], [-4.384, 12.403, 13.0], [-7.304, 8.263, 12.953], [1.461, 8.27, 12.948], [2.506, 6.372, 13.068], [-6.274, 6.349, 13.063], [1.276, 2.202, 13.186], [-1.665, 10.471, 13.21], [-3.873, 10.307, 13.276], [-0.943, 2.034, 13.245], [-6.528, 12.301, 13.353], [-3.6, 4.03, 13.313], [1.259, 5.328, 14.504], [-1.654, 13.564, 14.545], [-6.271, 9.277, 14.649], [2.478, 9.265, 14.629], [4.906, 6.96, 14.66], [-3.884, 7.049, 14.616], [0.42, 7.384, 14.698], [-8.334, 7.335, 14.66], [-1.67, 6.98, 14.733], [-4.569, 15.177, 14.79], [-7.488, 11.106, 14.79], [1.276, 11.086, 14.739], [-10.747, 9.03, 14.868], [-1.988, 9.09, 14.941], [-0.854, 4.905, 14.907], [-3.781, 13.121, 15.068], [2.079, 3.419, 14.935], [-0.827, 11.635, 14.981], [-4.193, 9.183, 15.037], [-1.277, 0.839, 14.953], [-6.668, 12.354, 16.439], [-3.791, 4.124, 16.252], [2.188, 6.006, 16.36], [-6.479, 5.939, 16.339], [1.63, 8.122, 16.333], [-7.143, 8.133, 16.289], [-0.772, 2.335, 16.474], [-3.618, 10.667, 16.691], [4.394, 6.149, 16.595], [-4.372, 6.199, 16.544], [-10.286, 10.372, 16.471], [-1.443, 10.365, 16.587], [-8.143, 10.012, 16.593], [0.722, 9.967, 16.709], [-4.536, 12.572, 17.043], [-1.675, 4.247, 16.707], [-2.25, 6.451, 16.808], [-5.153, 14.701, 16.931], [3.729, 8.18, 16.867], [-5.005, 8.24, 16.939], [-7.561, 11.364, 18.18], [-4.545, 3.223, 18.094], [-10.872, 9.28, 18.268], [-1.773, 9.131, 18.334], [0.799, 7.466, 18.581], [-8.017, 7.5, 18.051], [1.944, 3.429, 18.177], [-0.908, 11.643, 18.327], [1.638, 5.498, 18.352], [-7.071, 5.575, 18.377], [-4.158, 9.449, 18.411], [-1.4, 1.203, 18.324], [-0.436, 4.971, 18.338], [-3.333, 13.352, 18.776], [3.824, 5.42, 18.664], [-4.803, 5.298, 18.64], [-5.462, 11.297, 18.8], [-2.461, 3.157, 18.53], [-1.415, 7.021, 18.658], [-10.002, 7.311, 18.585], [-2.176, 18.406, 20.557], [-3.213, 13.612, 20.714], [-9.421, 25.644, 20.905], [-6.907, 20.35, 19.802], [-7.298, 14.372, 20.344], [-10.514, 21.578, 20.552], [-4.898, 24.732, 20.41], [-4.76, 18.953, 19.585], [-5.196, 15.738, 21.01], [0.318, 19.489, 20.724], [-8.121, 22.443, 20.914], [-8.27, 16.85, 20.611], [-12.558, 23.274, 20.851], [-12.893, 18.6, 19.779], [-2.767, 16.189, 22.084], [-3.156, 11.334, 22.034], [-10.134, 23.566, 22.213], [-6.618, 17.604, 22.26], [-2.048, 20.61, 21.998], [-10.867, 18.88, 21.654], [-5.856, 22.219, 22.078], [-4.236, 18.414, 22.042], [-5.396, 13.396, 22.173], [-0.238, 17.284, 22.06], [-8.366, 19.642, 21.981], [-3.425, 23.014, 22.041], [-12.608, 20.822, 22.037], [-7.176, 24.664, 21.944], [-4.174, 19.17, 24.444], [-5.009, 14.444, 24.444], [0.003, 17.988, 24.444], [-8.351, 20.351, 24.444], [-9.186, 15.625, 24.444], [-12.528, 21.532, 24.444], [-7.515, 25.077, 24.444], [-1.81, 20.138, 24.444], [-2.645, 15.413, 24.444], [-9.328, 27.227, 24.444], [-5.987, 21.32, 24.444], [-6.822, 16.594, 24.444], [-10.164, 22.501, 24.444], [-10.999, 17.776, 24.444], [-4.592, 16.807, 25.868], [0.421, 20.351, 25.868], [-0.415, 15.625, 25.868], [-8.768, 17.988, 25.868], [-3.756, 21.532, 25.868], [-12.946, 19.17, 25.868], [-7.933, 22.714, 25.868], [-2.228, 17.776, 25.868], [-3.063, 13.05, 25.868], [-9.746, 24.864, 25.868], [-6.404, 18.957, 25.868], [-7.24, 14.231, 25.868], [-10.581, 20.138, 25.868], [-5.569, 23.683, 25.868], [-2.085, 18.579, 28.226], [-2.921, 13.853, 28.226], [-9.604, 25.668, 28.226], [-6.262, 19.76, 28.226], [-7.098, 15.035, 28.226], [-10.439, 20.942, 28.226], [-5.427, 24.486, 28.226], [-3.898, 20.729, 28.226], [-4.734, 16.003, 28.226], [0.279, 19.548, 28.226], [-8.075, 21.91, 28.226], [-8.911, 17.185, 28.226], [-12.252, 23.092, 28.226], [-13.088, 18.366, 28.226], [-2.503, 16.216, 29.65], [-3.338, 11.49, 29.65], [-10.022, 23.305, 29.65], [-6.68, 17.398, 29.65], [-1.668, 20.942, 29.65], [-10.857, 18.579, 29.65], [-5.845, 22.123, 29.65], [-4.316, 18.366, 29.65], [-5.151, 13.64, 29.65], [-0.139, 17.185, 29.65], [-8.493, 19.548, 29.65], [-3.48, 23.092, 29.65], [-12.67, 20.729, 29.65], [-7.658, 24.273, 29.65]]}, "structure_relaxed_by_DFT": {"cell_angstrom": [[5.848, 8.27, 0.0], [-11.695, 8.27, 0.0], [0.0, 0.0, 35.15]], "elements": ["O", "O", "O", "O", "In", "In", "O", "O", "In", "In", "In", "In", "O", "O", "In", "In", "O", "O", "O", "O", "In", "In", "O", "O", "O", "O", "O", "O", "In", "In", "In", "In", "O", "O", "O", "O", "O", "O", "In", "In", "O", "O", "O", "O", "In", "In", "O", "O", "In", "In", "In", "In", "O", "O", "In", "In", "O", "O", "O", "O", "In", "In", "O", "O", "O", "O", "O", "O", "In", "In", "In", "In", "O", "O", "O", "O", "O", "O", "In", "In", "O", "O", "O", "O", "In", "In", "O", "O", "In", "In", "In", "In", "O", "O", "In", "In", "O", "O", "O", "O", "In", "In", "O", "O", "O", "O", "O", "O", "In", "In", "In", "In", "O", "O", "O", "O", "O", "O", "In", "In", "O", "O", "O", "O", "In", "In", "O", "O", "In", "In", "In", "In", "O", "O", "In", "In", "O", "O", "O", "O", "In", "In", "O", "O", "O", "O", "O", "O", "In", "In", "In", "In", "O", "O", "O", "O", "O", "O", "In", "In", "Ga", "Ga", "Ga", "Ga", "Ga", "Ga", "Ga", "Ga", "Ga", "Ga", "Ga", "Ga", "Ga", "Ga", "Ga", "Ga", "Ga", "Ga", "Ga", "Ga", "Ga", "Ga", "Ga", "Ga", "Ga", "Ga", "Ga", "Ga", "Ga", "Ga", "Ga", "Ga", "Ga", "Ga", "Ga", "Ga", "Ga", "Ga", "Ga", "Ga", "Ga", "Ga", "Ga", "Ga", "Ga", "Ga", "Ga", "Ga", "Ga", "Ga", "Ga", "Ga", "Ga", "Ga", "Ga", "Ga", "Ga", "Ga", "Ga", "Ga", "Ga", "Ga", "Ga", "Ga", "Ga", "Ga", "Ga", "Ga", "Ga", "Ga", "Ga", "Ga", "Ga", "Ga", "Ga", "Ga", "Ga", "Ga", "Ga", "Ga", "Ga", "Ga", "Ga", "Ga"], "positions_angstrom": [[-5.221, 8.37, 5.5], [3.55, 8.37, 5.5], [-7.953, 10.324, 5.558], [0.818, 10.324, 5.558], [-10.026, 10.097, 5.794], [-1.255, 10.097, 5.794], [-5.594, 14.026, 5.714], [-2.67, 5.756, 5.714], [-7.319, 8.248, 5.914], [1.453, 8.248, 5.914], [-1.456, 4.133, 5.922], [-4.379, 12.403, 5.922], [-0.337, 2.392, 5.707], [-3.261, 10.662, 5.707], [4.131, 6.4, 6.093], [-4.64, 6.4, 6.093], [2.006, 6.178, 6.046], [-6.766, 6.178, 6.046], [-0.716, 8.102, 6.023], [-9.488, 8.102, 6.023], [-4.563, 9.436, 7.237], [-1.639, 1.166, 7.237], [-0.419, 5.175, 7.426], [-3.342, 13.445, 7.426], [1.941, 2.932, 7.524], [-0.983, 11.202, 7.524], [-5.404, 11.446, 7.482], [-2.48, 3.176, 7.482], [-7.52, 11.087, 7.577], [1.252, 11.087, 7.577], [-1.666, 6.943, 7.495], [-4.59, 15.213, 7.495], [-7.813, 13.185, 7.729], [-4.889, 4.915, 7.729], [-6.687, 9.05, 7.808], [2.084, 9.05, 7.808], [5.048, 7.526, 7.733], [-3.724, 7.526, 7.733], [1.675, 5.075, 7.827], [-7.096, 5.075, 7.827], [-9.633, 8.266, 9.02], [-0.861, 8.266, 9.02], [-3.616, 10.112, 9.082], [-0.692, 1.842, 9.082], [-1.258, 3.982, 9.168], [-4.182, 12.252, 9.168], [2.256, 6.555, 9.336], [-6.516, 6.555, 9.336], [1.457, 2.078, 9.428], [-1.467, 10.348, 9.428], [-7.294, 14.472, 9.388], [-4.37, 6.202, 9.388], [-5.154, 14.119, 9.417], [-2.23, 5.849, 9.417], [-7.517, 8.417, 9.639], [1.255, 8.417, 9.639], [-8.092, 10.565, 9.661], [0.68, 10.565, 9.661], [0.834, 4.162, 9.713], [-2.09, 12.432, 9.713], [-1.653, 7.364, 10.9], [-4.577, 15.634, 10.9], [-7.909, 13.163, 11.02], [-4.986, 4.893, 11.02], [-4.985, 11.644, 11.035], [-2.061, 3.374, 11.035], [4.91, 7.481, 11.066], [-3.862, 7.481, 11.066], [-4.188, 9.584, 11.177], [-1.264, 1.314, 11.177], [1.66, 5.449, 11.177], [-7.112, 5.449, 11.177], [-6.275, 9.175, 11.279], [2.497, 9.175, 11.279], [-10.742, 9.514, 11.336], [-1.97, 9.514, 11.336], [0.427, 7.261, 11.34], [-8.344, 7.261, 11.34], [-7.112, 11.231, 11.419], [-4.188, 2.961, 11.419], [0.699, 4.25, 12.651], [-2.242, 12.518, 12.666], [-1.964, 6.244, 12.697], [-4.878, 14.493, 12.715], [-7.098, 14.329, 12.711], [-4.187, 6.071, 12.714], [-8.334, 10.19, 12.931], [0.433, 10.186, 12.923], [-1.453, 4.138, 12.949], [-4.388, 12.396, 13.005], [-7.306, 8.27, 12.959], [1.463, 8.275, 12.964], [2.507, 6.37, 13.044], [-6.272, 6.356, 13.027], [1.274, 2.204, 13.195], [-1.654, 10.477, 13.2], [-3.872, 10.303, 13.251], [-0.945, 2.028, 13.227], [-6.533, 12.295, 13.331], [-3.599, 4.028, 13.318], [1.268, 5.331, 14.5], [-1.663, 13.57, 14.497], [-6.271, 9.277, 14.618], [2.488, 9.264, 14.614], [4.918, 6.956, 14.632], [-3.876, 7.048, 14.594], [0.428, 7.379, 14.696], [-8.343, 7.342, 14.641], [-1.662, 6.976, 14.727], [-4.566, 15.179, 14.779], [-7.489, 11.1, 14.777], [1.289, 11.088, 14.763], [-10.743, 9.028, 14.845], [-1.976, 9.081, 14.88], [-0.848, 4.903, 14.889], [-3.776, 13.113, 15.03], [2.078, 3.416, 14.914], [-0.824, 11.648, 14.925], [-4.19, 9.183, 15.018], [-1.272, 0.836, 14.948], [-6.661, 12.34, 16.382], [-3.811, 4.134, 16.298], [2.225, 5.999, 16.319], [-6.485, 5.973, 16.23], [1.641, 8.126, 16.357], [-7.136, 8.129, 16.289], [-0.757, 2.337, 16.435], [-3.605, 10.646, 16.627], [4.42, 6.144, 16.575], [-4.372, 6.211, 16.537], [-10.284, 10.374, 16.466], [-1.423, 10.359, 16.519], [-8.151, 9.981, 16.552], [0.745, 9.996, 16.66], [-4.537, 12.541, 17.01], [-1.668, 4.25, 16.696], [-2.239, 6.445, 16.786], [-5.12, 14.691, 16.9], [3.758, 8.18, 16.835], [-5.002, 8.254, 16.894], [-7.536, 11.335, 18.142], [-4.537, 3.212, 18.163], [-10.848, 9.277, 18.244], [-1.712, 9.106, 18.229], [0.877, 7.491, 18.477], [-7.94, 7.467, 18.112], [1.978, 3.413, 18.177], [-0.964, 11.658, 18.22], [1.685, 5.492, 18.307], [-7.113, 5.512, 18.222], [-4.12, 9.432, 18.373], [-1.378, 1.203, 18.306], [-0.371, 4.988, 18.282], [-3.305, 13.328, 18.726], [3.858, 5.384, 18.6], [-4.983, 5.487, 18.575], [-5.416, 11.314, 18.726], [-2.375, 3.187, 18.487], [-1.371, 7.022, 18.627], [-9.985, 7.301, 18.577], [-2.004, 18.085, 20.37], [-3.132, 13.544, 20.656], [-9.347, 25.69, 20.876], [-6.875, 20.389, 19.756], [-7.255, 14.186, 20.321], [-10.454, 21.656, 20.43], [-4.823, 24.739, 20.329], [-4.753, 18.948, 19.573], [-5.188, 15.49, 20.978], [0.298, 19.398, 20.65], [-8.047, 22.428, 20.89], [-8.088, 16.763, 20.606], [-12.508, 22.722, 21.726], [-12.902, 18.59, 19.663], [-2.792, 16.129, 21.972], [-3.256, 11.398, 22.008], [-9.941, 23.596, 22.188], [-6.252, 17.508, 22.184], [-2.006, 20.484, 21.926], [-10.465, 19.05, 20.867], [-5.77, 22.112, 22.002], [-3.976, 18.622, 21.946], [-5.336, 13.211, 22.248], [-0.158, 17.13, 22.05], [-8.153, 19.364, 22.051], [-3.377, 22.987, 21.958], [-12.395, 20.09, 22.204], [-7.017, 24.694, 21.873], [-4.075, 19.176, 24.398], [-4.91, 14.45, 24.398], [0.102, 17.995, 24.398], [-8.252, 20.358, 24.398], [-9.087, 15.632, 24.398], [-12.429, 21.539, 24.398], [-7.416, 25.083, 24.398], [-1.711, 20.145, 24.398], [-2.546, 15.419, 24.398], [-9.229, 27.233, 24.398], [-5.888, 21.326, 24.398], [-6.723, 16.6, 24.398], [-10.065, 22.508, 24.398], [-10.9, 17.782, 24.398], [-4.493, 16.813, 25.823], [0.52, 20.358, 25.823], [-0.316, 15.632, 25.823], [-8.67, 17.995, 25.823], [-3.657, 21.539, 25.823], [-12.846, 19.176, 25.823], [-7.834, 22.72, 25.823], [-2.128, 17.782, 25.823], [-2.964, 13.056, 25.823], [-9.647, 24.87, 25.823], [-6.305, 18.963, 25.823], [-7.141, 14.238, 25.823], [-10.482, 20.145, 25.823], [-5.47, 23.689, 25.823], [-1.986, 18.585, 28.18], [-2.822, 13.86, 28.18], [-9.505, 25.674, 28.18], [-6.163, 19.767, 28.18], [-6.999, 15.041, 28.18], [-10.34, 20.948, 28.18], [-5.328, 24.492, 28.18], [-3.799, 20.735, 28.18], [-4.635, 16.01, 28.18], [0.378, 19.554, 28.18], [-7.976, 21.917, 28.18], [-8.812, 17.191, 28.18], [-12.153, 23.098, 28.18], [-12.988, 18.373, 28.18], [-2.404, 16.223, 29.605], [-3.24, 11.497, 29.605], [-9.923, 23.311, 29.605], [-6.581, 17.404, 29.605], [-1.569, 20.948, 29.605], [-10.758, 18.585, 29.605], [-5.746, 22.13, 29.605], [-4.217, 18.373, 29.605], [-5.052, 13.647, 29.605], [-0.04, 17.191, 29.605], [-8.394, 19.554, 29.605], [-3.382, 23.098, 29.605], [-12.571, 20.735, 29.605], [-7.558, 24.28, 29.605]]}, "notes_on_the_results": {"known_limit": "The size of a negative barrier is unsure. Such a value says only that this method finds no barrier, with r²SCAN+rVV10's Fermi level above even HSE06's bulk conduction edge. Electrons can then enter the ceramic and bend its bands over 1 to 3 nm, so the value depends on the depth at which it's read, which here is the middle of a thin slab. On TiO₂ and titanates, and less so on NaTaO₃ and WO₃, a negative value may come more from the line-up than from bending, as it depends on which atoms place the edge. Which atoms place the edge correctly wasn't established.", "warnings": ["The first layer's atoms have moved sideways against one another by 0.8 Å in rms, so that layer has turned or rearranged under the rest of the film, and the results are for that structure. In PET-MAD this placing takes 1.48 J/m² to part, against a median of 1.44 for all 16.", "The ceramic's highest atom, from which the height is taken, is one O that stands 0.22 Å higher than the top of the bare face. It needn't have risen alone.", "Ga(010) is a costly face of α-Ga (1.32 J/m², against 0.75 for (100) by the same method), so it overstates how strongly gallium can hold.", "By PET-MAD's energies of known phases, these two would react, by 0.17 eV an atom. This is their contact before any new phase has grown."]}, "run_times": ["search of a film's placings with PET-MAD (244 atoms): 325 s on 16 vCPUs (AMD EPYC).", "r²SCAN+rVV10 relaxation of a slab (244 atoms): 1,529 s on 60 vCPUs (AMD EPYC).", "r²SCAN+rVV10 relaxation of a slab, 5 runs (84 to 160 atoms): 104 to 1,854 s each on 16 vCPUs (AMD EPYC).", "r²SCAN+rVV10 levels of a slab (244 atoms): 227 s on 60 vCPUs (AMD EPYC)."]}